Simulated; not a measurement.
{"formula": "Ni2CuZn", "space_group": "P4/mmm", "property": "relaxed structure and formation energy", "method": {"name": "r²SCAN", "program": "dft", "known_error": "On alloys and other crystals with few anions or none in our tests, it missed measured formation enthalpies by 0.05 eV per atom and volumes by 1.5% on average. Its competing phases and elements may have used any of our builds. Put on one zero, their energies agreed within 0.13 meV per atom in nine of ten, but about one magnetic run in fifty ended in another state."}, "notes": ["A learned potential took the relaxation's first steps, and DFT finished it. No distortion of lower symmetry was looked for, except any that an order of spins or orbitals brings, so the crystal may be unstable against one.", "The hull is built from a list of measured and predicted phases of these elements, in the same method. Most of those were relaxed by a learned potential and then loosely by DFT, which in a few left the potential's cell as it was.", "In our tests the cohesive energies of 22 transition metals missed by 0.4 eV per atom on average, and a compound carries its elements' errors in proportion.", "The states at the Fermi level are averaged over about 0.1 eV.", "The formation energy is relative to ferromagnetic fcc Ni, fcc Cu and hcp Zn."], "structure": {"cell": {"a": 3.622, "c": 3.418}, "sites": [["Ni", "2e", 0, 0.5, 0.5], ["Cu", "1a", 0, 0, 0], ["Zn", "1c", 0.5, 0.5, 0]], "relaxed_in": "r²SCAN", "before_relaxation": {"source": "a calculated one from the Alexandria database", "space_group": "P4/mmm", "cell": {"a": 3.657, "c": 3.499}, "sites": [["Ni", "2e", 0, 0.5, 0.5], ["Cu", "1a", 0, 0, 0], ["Zn", "1c", 0.5, 0.5, 0]]}}, "values": {"formation_energy_eV_per_atom": -0.097, "energy_above_hull_meV_per_atom": 30, "cohesive_energy_eV_per_atom": 3.76, "band_gap_eV": 0.0, "states_at_fermi_level_per_eV_per_atom": 0.59, "unenhanced_sommerfeld_coefficient_mJ_per_K2_per_mol_of_atoms": 1.4, "density_g_per_cm3": 9.12, "volume_Å3_per_atom": 11.21, "magnetic_order": "none", "dimensions_of_bonding": 3, "is_polar": false, "nearest_neighbours_Å": {"Ni–Cu": 2.49, "Ni–Zn": 2.49}, "neighbours": {"Ni": "4 Cu at 2.49 Å, 4 Zn at 2.49 Å and 4 Ni at 2.56 Å [cuboctahedron]", "Cu": "8 Ni at 2.49 Å and 4 Zn at 2.56 Å [cuboctahedron]", "Zn": "8 Ni at 2.49 Å and 4 Cu at 2.56 Å [cuboctahedron]"}, "shortest_distances_of_other_pairs_Å": {"Cu–Cu": 3.42, "Zn–Zn": 3.42}, "lowest_mixture_of_other_formulas": [{"formula": "NiZn", "space_group": "P4/mmm", "share_of_atoms": 0.5, "formation_energy_eV_per_atom": -0.254, "structure_is_from": "the Materials Project"}, {"formula": "Cu", "share_of_atoms": 0.25}, {"formula": "Ni", "share_of_atoms": 0.25}], "energy_above_that_mixture_meV_per_atom": 30}, "notes_on_the_results": {"notes": ["Another structure of this formula, one from the Materials Project in space group Fm-3m, lies 8 meV per atom below the crystal. That structure has a formation energy of −0.105 eV per atom and 11.2 Å³ per atom, and is listed with 4 atoms in its primitive cell. On its own mesh of k-points, that structure's gap is zero in r²SCAN.", "No lower state came from starting with parallel or opposed spins. The first, coarse run had moments, which died in the relaxation."]}, "run_times": {"relaxation_and_ground_state": ["The learned potential PET-OMat, first guess at the structure, which DFT may not use (4 atoms): 9 s on 4 vCPUs (AMD EPYC).", "r²SCAN single point, 12 runs: from 7 s (4 atoms, 686 k-points, light settings) to 23 s (8 atoms, 384 k-points, spin-polarised, light settings) on 4 vCPUs (Intel Xeon), summing to 2.9 min.", "r²SCAN relaxation, 2 runs (4 atoms, 784 k-points, spin-polarised, 7 steps): 30 to 34 s each on 4 vCPUs (Intel Xeon).", "r²SCAN relaxation (4 atoms, 4,536 k-points, 6 steps): 12 s on 16 vCPUs (AMD EPYC).", "r²SCAN single point with band energies (4 atoms, 972 k-points, bands at 398 k-points): 18 s on 4 vCPUs (Intel Xeon).", "Together these used 21 vCPU-minutes."]}}